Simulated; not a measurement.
{"formula": "AgAlTeSe", "space_group": "I2_12_12_1", "property": "phonon spectrum", "method": {"name": "harmonic phonons by finite displacements in r²SCAN+rVV10", "program": "The DFT code for the forces and phonopy 4.13 for the dynamical matrices, with our own scripts for the force constants, their interpolation and the sums", "known_error": "In our tests of r²SCAN on insulators without moments, the highest optical frequency at Γ, without any longitudinal shift, was typically 1.3% from the measured one (91 crystals) and the entropy at 298 K 1.2% (62), with nine in ten within about 6 and 4%, but one soft polar mode was 30% too low. Those tests had phonopy's usual interpolation, and not this one, which hasn't been tested against measurement. It's least sure for the softest sound waves, which it can make too stiff or too soft, and so for the displacements, above all in layers, chains or molecules."}, "notes": ["The force constants are from frozen waves at 5 distinct wavevectors, on a superlattice that is at least 12 Å across. One further wave was calculated apart, and the interpolation doesn't use it.", "The LO–TO splitting is from Born charges and ε∞ found by perturbation theory with r²SCAN.", "The optical frequencies at Γ are without the shift of the longitudinal modes.", "The sums over the modes are given whether or not the crystal survives to each temperature, and leave out anharmonicity and thermal expansion.", "An instability between the calculated wavevectors could be missed, as could a weak one to a uniform strain.", "The Debye temperature is that of a Debye spectrum with the same mean frequency, and can lie far from the usual one, which rests on the sound waves.", "Wavevectors q are in the reciprocal axes of the conventional cell.", "The values leave out spin–orbit coupling.", "The remaining notes are on the crystal's structure and ground state.", "r²SCAN+rVV10 puts Cu's and Ag's filled d levels too high, so such a compound's gap is typically 0.6 to 1.1 eV too narrow, and can close.", "With spin–orbit coupling a gap in r²SCAN+rVV10 is usually too narrow, so it needn't be nearer the real one than the gap without."], "values": {"has_imaginary_modes": false, "highest_frequency_cm-1": 370, "optical_frequencies_at_gamma_cm-1": [20, 26, 55, 58, 78, 88, 127, 134, 135, 136, 140, 142, 145, 166, 183, 309, 312, 324, 336, 336, 351], "highest_longitudinal_frequency_at_gamma_cm-1": 368, "frequencies_at_zone_boundary_cm-1": {"q = (0, 0, 1)": [21, 28, 40, 44, 44, 47, 69, 80, 103, 111, 125, 135, 136, 136, 138, 144, 171, 172, 301, 326, 333, 345, 352, 370], "q = (0, 1/2, 1/2)": [26, 32, 37, 46, 55, 59, 67, 88, 101, 109, 120, 124, 125, 140, 144, 152, 172, 177, 313, 320, 327, 334, 337, 370], "q = (1/2, 1/2, 0)": [28, 29, 35, 37, 44, 44, 74, 77, 111, 112, 127, 131, 136, 136, 141, 144, 173, 178, 312, 316, 339, 340, 350, 356], "q = (1/2, 0, 1/2)": [30, 31, 37, 43, 52, 61, 78, 79, 103, 106, 121, 123, 126, 143, 147, 149, 167, 180, 306, 312, 332, 340, 349, 362]}, "dispersion_cm-1": {"(ζ, 0, 0)": {"ζ = 0": [0, 0, 0, 20, 27, 55, 58, 78, 90, 128, 134, 135, 136, 141, 142, 147, 166, 183, 309, 312, 324, 336, 351, 365], "ζ = 1/4*": [22, 25, 29, 31, 44, 59, 63, 78, 86, 121, 126, 129, 133, 144, 147, 147, 166, 183, 308, 311, 328, 334, 352, 364], "ζ = 1/2*": [31, 35, 36, 41, 55, 62, 69, 81, 99, 111, 121, 125, 125, 143, 148, 150, 166, 181, 306, 313, 332, 340, 348, 363], "ζ = 3/4*": [28, 31, 41, 42, 49, 52, 71, 79, 108, 114, 120, 126, 130, 136, 146, 147, 168, 176, 303, 322, 338, 339, 350, 366], "ζ = 1": [21, 28, 40, 44, 44, 47, 69, 80, 103, 111, 125, 135, 136, 136, 138, 144, 171, 172, 301, 326, 333, 345, 352, 370]}, "(0, ζ, 0)": {"ζ = 0": [0, 0, 0, 20, 27, 55, 58, 79, 88, 127, 134, 136, 137, 142, 143, 145, 166, 183, 312, 320, 324, 336, 336, 368], "ζ = 1/4*": [21, 25, 25, 36, 48, 55, 60, 74, 88, 119, 130, 130, 135, 140, 144, 152, 168, 180, 311, 323, 324, 334, 337, 369], "ζ = 1/2*": [31, 32, 33, 46, 55, 60, 69, 87, 89, 113, 121, 124, 128, 142, 142, 152, 173, 176, 312, 324, 325, 334, 337, 370], "ζ = 3/4*": [27, 33, 39, 46, 46, 50, 71, 83, 107, 112, 121, 128, 130, 139, 141, 145, 173, 174, 307, 328, 328, 336, 347, 371], "ζ = 1": [21, 28, 40, 44, 44, 47, 69, 80, 103, 111, 125, 135, 136, 136, 138, 144, 171, 172, 301, 326, 333, 345, 352, 370]}, "(0, 0, ζ)": {"ζ = 0": [0, 0, 0, 20, 27, 55, 58, 78, 88, 127, 134, 135, 136, 141, 145, 146, 166, 183, 309, 324, 336, 336, 343, 351], "ζ = 1/4": [13, 13, 23, 24, 28, 54, 59, 77, 87, 126, 134, 135, 136, 140, 145, 145, 166, 182, 307, 326, 336, 337, 344, 354], "ζ = 1/2*": [18, 22, 31, 33, 39, 51, 68, 73, 85, 125, 132, 135, 135, 139, 142, 144, 166, 179, 304, 326, 334, 343, 344, 362], "ζ = 3/4*": [20, 26, 40, 41, 41, 49, 70, 82, 87, 123, 125, 135, 136, 137, 139, 144, 168, 176, 301, 326, 333, 345, 349, 368], "ζ = 1": [21, 28, 40, 44, 44, 47, 69, 80, 103, 111, 125, 135, 136, 136, 138, 144, 171, 172, 301, 326, 333, 345, 352, 370]}}, "density_of_states": {"bin_width_cm-1": 20, "percent_of_modes": [0, 14, 11, 7, 3, 6, 16, 9, 7, 2, 0, 0, 0, 0, 0, 7, 10, 5, 3]}, "mean_frequency_cm-1": 157, "mean_frequency_by_element_cm-1": {"Ag": 74, "Al": 296, "Te": 113, "Se": 145}, "debye_temperature_of_the_mean_frequency_K": 301, "widest_gap_cm-1": 118, "branch_groups": [{"branches": 16, "range_cm-1": [0, 153], "kinetic_energy_percent": {"Ag": 37, "Te": 33, "Se": 25}}, {"branches": 2, "range_cm-1": [165, 183], "kinetic_energy_percent": {"Se": 70, "Te": 22}}, {"branches": 6, "range_cm-1": [301, 370], "kinetic_energy_percent": {"Al": 84, "Se": 10}}], "zero_point_energy_meV_per_atom": 29.2, "vibrational_free_energy_meV_per_atom": {"50 K": 28, "100 K": 21, "200 K": -5, "298 K": -41, "600 K": -196, "1000 K": -460}, "vibrational_entropy_J_per_K_mol_atoms": {"50 K": 8.2, "100 K": 17.6, "200 K": 31.0, "298 K": 40.1, "600 K": 56.9, "1000 K": 69.5}, "isochoric_heat_capacity_J_per_K_mol_atoms": {"50 K": 10.4, "100 K": 16.7, "200 K": 21.7, "298 K": 23.3, "600 K": 24.5, "1000 K": 24.8}, "isochoric_specific_heat_at_298_K_J_per_g_K": 0.273, "mean_on_site_force_constant_N_per_m": {"Ag": 48, "Al": 153, "Te": 131, "Se": 126}, "rms_displacement_along_one_axis_at_298_K_Å": {"Ag": 0.186, "Al": 0.117, "Te": 0.126, "Se": 0.128}, "rms_displacement_along_one_axis_at_0_K_Å": {"Ag": 0.056, "Al": 0.054, "Te": 0.042, "Se": 0.047}, "rms_displacement_by_axis_at_298_K_Å": {"Ag": {"a": 0.198, "b": 0.174, "c": 0.185}, "Al": {"a": 0.117, "b": 0.119, "c": 0.115}, "Te": {"a": 0.119, "b": 0.127, "c": 0.132}, "Se": {"a": 0.125, "b": 0.121, "c": 0.137}}}, "structure": {"cell": {"a": 6.078, "b": 6.281, "c": 11.382}, "sites": [["Ag", "4c", 0, 0.25, 0.1107], ["Al", "4c", 0, 0.25, 0.6164], ["Te", "4a", 0.7328, 0, 0.25], ["Se", "4b", 0.25, 0.9593, 0]], "relaxed_in": "r²SCAN+rVV10", "starting_structure": "a calculated one, made by putting other elements into a structure from the Materials Project or the Crystallography Open Database and relaxing it with the learned potential PET-OMat"}, "ground_state": {"method": "r²SCAN+rVV10", "program": "dft", "energy_above_hull_meV_per_atom": 27, "magnetic_order": "none"}, "notes_on_the_results": {"notes": ["For the interpolation, each force constant, apart from the dipoles' part, which is summed by Ewald's method, is shared among its pair's periodic images, with weights that fall as the seventh power of their distance, and the shares are then adjusted to meet Born and Huang's conditions of rotational invariance and zero stress. That leaves the modes at the superlattice's own wavevectors as they were calculated.", "Calculated apart, the lowest mode is 13 cm⁻¹ at q = (0, 0, 1/4), where the interpolation gives 12.", "The zone's boundary is listed only where a wave doubles the cell. The softest mode there has 66% of its kinetic energy on Ag, 17% on Se and 17% on Te. Ag moves furthest.", "The dispersion's lines are in the reciprocal axes of the conventional cell, and run from Γ up to the wave that doubles the primitive cell. A point with * is interpolated, which is least sure for the lowest branches, and can make a real mode imaginary, or an imaginary one real. At ζ = 0 the longitudinal modes have their shift for that direction."]}, "run_times": {"this_property": ["r²SCAN+rVV10 single point, 2 runs (8 atoms): 21 s (128 k-points) and 27 s (200 k-points) on 4 vCPUs (AMD EPYC).", "r²SCAN+rVV10 single point, 65 runs: from 10 s (8 atoms, 128 k-points) to 4.8 min (64 atoms, 25 k-points) on 16 vCPUs, summing to 35 min.", "r²SCAN DFPT permittivity and Born charges with their ground state (8 atoms, 72 k-points, further k-points of its own for the field's response): 24 s on 16 vCPUs (AMD EPYC).", "phonopy, phonon spectrum and thermal properties from given force constants (8 atoms): 3 s on 4 vCPUs (Intel Xeon).", "phonopy, phonon spectrum and thermal properties from given force constants (8 atoms): 16 s on 1 vCPU (Intel Xeon).", "phonopy, phonon density of states from given force constants (8 atoms): 6 s on 1 vCPU (Intel Xeon).", "phonopy, phonon dispersion from given force constants (8 atoms): 1 s on 1 vCPU (Intel Xeon).", "Together these used 9.6 vCPU-hours."]}}